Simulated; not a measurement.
{"formula": "C24H20N2O6", "space_group": "P-1", "property": "band gap under pressure", "method": {"name": "r²SCAN+rVV10, from cells of slightly less and more volume with the shape and atoms relaxed, at 0 K", "program": "dft", "known_error": "In our tests of r²SCAN on nine mostly stiff crystals without moments, the gap's dE/d ln V was on average 1.0 eV from the measured one and its dE/dP 7 meV per GPa, though a soft crystal's error per GPa can be many times that."}, "notes": ["Its molecules, chains or layers are only weakly bound to one another, so the modulus, and any slope per GPa, is rough.", "The remaining notes are on the crystal's structure and ground state.", "In a crystal of molecules, the gap in r²SCAN+rVV10 was typically 35 to 45% narrower than by G₀W₀ in our tests."], "caution": "Some of these results are doubtful; see the notes after them.", "values": {"gap_slope_with_pressure_meV_per_GPa": -33.4, "gap_slope_with_log_volume_eV": 0.42, "least_direct_gap_slope_with_log_volume_eV": 0.42, "hydrostatic_bulk_modulus_GPa": 12.5}, "structure": {"cell": {"a": 7.795, "b": 8.132, "c": 8.283, "alpha": 86.31, "beta": 82.23, "gamma": 65.75}, "sites": [["C", "2i", 0.0122, 0.3046, 0.1116], ["C", "2i", 0.0348, 0.5748, 0.7581], ["C", "2i", 0.0904, 0.9878, 0.4505], ["C", "2i", 0.1181, 0.7633, 0.9197], ["C", "2i", 0.174, 0.8546, 0.3314], ["C", "2i", 0.1849, 0.0973, 0.4709], ["C", "2i", 0.2093, 0.5269, 0.6618], ["C", "2i", 0.1983, 0.2507, 0.0143], ["C", "2i", 0.2918, 0.714, 0.8255], ["C", "2i", 0.3359, 0.5957, 0.6965], ["C", "2i", 0.344, 0.8354, 0.2414], ["C", "2i", 0.3535, 0.0696, 0.3745], ["H", "2i", 0.08, 0.8558, 0.0196], ["H", "2i", 0.1098, 0.7647, 0.3077], ["H", "2i", 0.129, 0.2042, 0.5597], ["H", "2i", 0.1986, 0.4415, 0.1913], ["H", "2i", 0.2408, 0.4378, 0.5599], ["H", "2i", 0.3716, 0.1037, 0.8365], ["H", "2i", 0.3923, 0.7655, 0.8529], ["H", "2i", 0.4139, 0.7331, 0.1486], ["H", "2i", 0.4289, 0.1537, 0.3869], ["H", "2i", 0.4721, 0.5562, 0.6222], ["O", "2i", 0.0858, 0.4941, 0.2761], ["O", "2i", 0.2345, 0.1354, 0.8982], ["O", "2i", 0.3141, 0.3111, 0.0429], ["N", "2i", 0.4335, 0.9404, 0.2625]], "relaxed_in": "r²SCAN+rVV10", "starting_structure": "a measured one from the Crystallography Open Database"}, "ground_state": {"method": "r²SCAN+rVV10", "program": "dft", "energy_above_hull_meV_per_atom": 188, "band_gap_eV": 2.57, "magnetic_order": "none"}, "notes_on_the_results": {"notes": ["With 2% less and more volume (steps of 0.02 in ln V), and the shape and atoms relaxed, the pressure changes by +0.27 and −0.23 GPa, which is a bulk modulus of 12.5 GPa. Each 1% of volume changes a by 0.24%, b by 0.39% and c by 0.44%, and the angles too.", "The r²SCAN+rVV10 gap changes by −12 meV when squeezed and by +5 meV when stretched, so dE/d ln V is 0.42 eV and dE/dP is −33.4 meV per GPa. The two sides differ, so that slope is rough.", "The least direct gap changes by −10 meV when squeezed and by +7 meV when stretched, so its dE/d ln V is 0.42 eV and its dE/dP is −33.7 meV per GPa.", "A slope of under 1 eV in the volume is within the method's error, so even its sign is unsure.", "The remaining notes are on the crystal's structure and ground state.", "Its volume ends 6% smaller than in the measured structure from which it began. The calculation leaves out thermal and zero-point expansion."]}, "run_times": {"this_property": ["r²SCAN+rVV10 relaxation in a fixed cell, 11 runs (52 atoms, 96 k-points): from 12 s (1 step) to 1.9 min (9 steps) on 16 vCPUs, summing to 9.3 min.", "r²SCAN+rVV10 single point with band energies, 3 runs (52 atoms, 3×3×3 k-mesh): from 7 s to 22 s (both of those: bands at 50 k-points) on 16 vCPUs, summing to 36 s.", "Together these used 2.6 vCPU-hours."]}}